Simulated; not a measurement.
{"material": "amorphous SiO₂/largely crystalline HfO₂ with an oxide layer of 50% Bi and 50% Sn, at 3.6×10¹⁴ cations/cm²", "family": "thinner and thicker dipole layers between amorphous silica and largely crystalline hafnia", "design": {"dopant": "Bi", "codopant": "Sn", "share": 50, "cations": 4}, "added_cations_1e14_per_cm2": {"Bi": 1.81, "Sn": 1.81}, "method": "Learned potentials made this structure. NEP89 quenched the two films, and PET-MAD relaxed them, and then, with every mass set to 25 u, melted the middle of the stack at 5000 K, held it at 3200 K for 4.5 ps, cooled it to 1400 K in 9 ps and then to 100 K, and relaxed it. r²SCAN at 500 eV (PAW, Γ point, dipole correction) then relaxed it for up to 12 steps, towards 0.12 eV/Å. Atoms tagged 0 stayed where the potentials put them, and those tagged 2 moved as one body. The undoped stacks' and crystalline oxides' values were calculated beforehand in the DFT code, with the same PAW files. A threshold shift is the vacuum step of a blank, which is the same stack with a layer of HfO₂, less this stack's. The blank's layer has as many cations as this one. What HSE06 adds to the blank is taken from a blank with eight. No cell was tested for whether bonds still join the silica to the hafnia.", "check_against_measurements": "At this dose the method failed its check. With La, Al and Y, mean shifts from the blank were 0.165 V off, where predicting no shift gives 0.166, though the three came out in the measured order. From the stack with no layer, which wasn't the check's zero, they were 0.05 V off. The measured values were interpolated or scaled from other doses, and the other elements and quantities are unchecked at this one. No measured shift was compared for Bi. No measured shift was compared for Sn.", "limits": "There is no silicon channel, gate metal or fixed charge, and the layer was put at the interface by hand. The potentials have no explicit long-range electrostatics. PET-MAD's energies favour large dipoles more than r²SCAN's do, so it probably exaggerates differences between layers. The slab's free faces can set its gap. The melt's height is fixed by an assumed volume for each oxide, which the added thickness mostly repeats.", "note": "This is one small glass. Its step scatters from glass to glass by 0.6 to 1.2 V, depending on the layer, so only the mean of many is a prediction. A state's shares are as the DFT code divides it among the atoms, and another division would give other shares.", "zero_of_the_shifts": "The blank only adds HfO₂ to HfO₂, which should shift nothing, yet its vacuum step lies 0.21 ± 0.05 V from that of the stack with no layer, for an unknown cause. So the zero of these shifts is unsure by about that much, and those from the blank were mostly more negative than the measured ones. This layer's mean shift is negative from the blank and positive from the stack with no layer, so the calculation doesn't show which way it moves a threshold.", "threshold_shift_of_all_cells_V": {"mean": -0.192, "standard_error": 0.061, "cells": 123, "mean_from_the_stack_with_no_layer": 0.01}, "r2SCAN": {"vacuum_step_hafnia_less_silica_eV": -1.086, "slab_gap_eV": 3.327, "highest_filled_state_shares": {"O": 0.95, "Si": 0.01, "Hf": 0.04, "Bi": 0.0, "Sn": 0.0}, "lowest_empty_state_shares": {"O": 0.55, "Si": 0.01, "Hf": 0.1, "Bi": 0.04, "Sn": 0.29}, "threshold_shift_V": -0.269, "largest_force_left_eV_per_angstrom": 0.333, "dopants": {"Bi": {"effective_coordination_number": 3.06, "oxygen_bond_angstrom": 2.162, "share_of_its_oxygens_on_Si": 0.43, "share_of_its_oxygens_on_Hf": 0.86}, "Sn": {"effective_coordination_number": 5.1, "oxygen_bond_angstrom": 2.045, "share_of_its_oxygens_on_Si": 0.2, "share_of_its_oxygens_on_Hf": 0.7}}, "Si_O_Si_bridges": 43, "oxygens_on_one_Si": 10, "O_O_bonds": 0}, "structure_from_the_learned_potentials": {"cell_angstrom": [10.5, 10.5, 28.0], "elements": "O O O O O O Si Si O Si Si O Si Si O O O Si O O O O O Si O Si O O O O O O Si O O Si Si Si O Si O O O O Si O O O Si O O Si Si Si O Si O O O Si O Si O O O Si O O O Si O O O Hf O Hf O O Hf O O O O O Hf Hf O O O O O O Hf O Hf O O O O Hf O O O O O O Hf Hf Hf Hf O O Hf O O O Hf Hf O O O Hf O O O Hf Hf Hf O Hf O O O Hf Hf O O Hf O O O O O Hf Bi O O Sn Bi O O O O O Sn", "tags": "01001011010111000000111110000110010111011001010100001110001000111111111121122112221212221211211211112221111212112222212221212222212112111211211111111111111", "positions_angstrom": [[6.141, 8.973, 7.476], [0.411, 3.032, 15.661], [9.391, 1.949, 9.236], [10.166, 5.298, 6.43], [0.78, 7.732, 10.027], [6.963, 2.756, 8.588], [8.366, 3.214, 9.366], [0.595, 9.512, 13.465], [1.742, 6.793, 5.658], [5.194, 8.925, 10.39], [8.683, 5.002, 7.036], [8.668, 0.245, 11.268], [5.22, 2.185, 12.414], [2.527, 1.161, 12.345], [5.403, 3.307, 6.631], [3.148, 7.397, 7.835], [1.824, 9.548, 8.159], [3.17, 6.574, 6.43], [3.683, 3.306, 8.608], [4.172, 9.455, 9.225], [6.068, 10.222, 10.729], [5.291, 3.049, 13.769], [9.515, 6.155, 11.322], [3.354, 3.035, 10.224], [5.947, 7.658, 9.709], [0.199, 6.823, 6.18], [8.494, 9.266, 6.752], [4.538, 7.1, 5.702], [6.724, 8.22, 5.181], [4.118, 0.999, 12.639], [1.663, 6.443, 11.897], [7.877, 6.436, 6.815], [0.592, 8.653, 8.746], [3.145, 4.066, 15.524], [10.077, 9.801, 9.229], [9.031, 0.403, 9.689], [0.301, 7.178, 11.456], [5.688, 8.518, 13.32], [7.638, 0.006, 8.99], [8.226, 5.167, 11.578], [3.176, 6.827, 15.306], [3.407, 5.007, 6.682], [8.854, 4.558, 8.609], [10.412, 8.377, 12.48], [5.357, 8.448, 6.119], [8.187, 5.006, 13.217], [4.016, 9.436, 6.461], [2.494, 1.724, 10.777], [8.147, 7.855, 5.97], [7.968, 3.675, 6.351], [6.979, 1.038, 6.643], [7.304, 10.127, 7.464], [2.978, 5.534, 11.685], [5.587, 6.108, 9.954], [6.717, 1.596, 12.293], [4.506, 4.257, 7.597], [0.11, 7.644, 7.582], [5.345, 5.358, 8.511], [6.826, 5.602, 10.887], [3.329, 9.028, 7.909], [9.567, 7.525, 5.202], [6.842, 2.643, 6.978], [8.434, 3.669, 10.934], [10.091, 0.169, 14.004], [6.383, 7.143, 13.868], [7.156, 0.109, 11.858], [4.191, 6.056, 10.762], [1.737, 10.265, 12.539], [4.775, 2.998, 11.062], [2.791, 5.414, 14.662], [6.981, 9.523, 13.04], [2.442, 4.234, 10.848], [10.31, 3.559, 22.817], [3.342, 8.85, 15.842], [0.76, 0.774, 16.73], [10.308, 10.25, 21.292], [5.058, 9.131, 21.005], [6.944, 4.989, 19.166], [5.279, 8.045, 18.785], [5.058, 6.409, 20.806], [5.059, 3.88, 20.996], [6.806, 3.56, 22.815], [8.902, 3.96, 17.593], [8.558, 9.135, 20.999], [5.131, 0.774, 18.401], [6.808, 4.998, 21.286], [10.311, 6.366, 22.757], [10.306, 1.116, 22.769], [10.353, 10.18, 19.228], [1.557, 9.13, 21.0], [7.422, 7.694, 18.576], [3.088, 5.205, 19.103], [1.557, 7.657, 22.389], [5.181, 6.586, 17.5], [2.426, 2.097, 15.748], [8.559, 3.884, 21.003], [4.849, 1.818, 16.595], [1.804, 8.318, 17.268], [6.4, 2.314, 18.72], [7.411, 5.844, 14.862], [5.066, 1.158, 20.808], [8.558, 6.412, 20.803], [3.305, 8.806, 22.819], [4.823, 8.408, 11.913], [3.278, 0.408, 19.096], [2.189, 2.686, 17.698], [8.357, 2.498, 18.889], [1.558, 2.41, 22.394], [8.672, 9.321, 18.43], [5.058, 7.659, 22.392], [3.384, 7.925, 19.323], [10.383, 5.214, 19.219], [10.31, 4.996, 21.286], [3.309, 6.363, 22.761], [1.563, 6.407, 20.803], [10.306, 8.807, 22.816], [3.308, 10.244, 21.291], [0.185, 7.622, 16.306], [6.808, 6.366, 22.76], [6.809, 8.808, 22.818], [8.559, 1.164, 20.808], [0.5, 3.946, 17.623], [1.56, 3.877, 20.999], [10.008, 7.634, 18.353], [3.31, 3.557, 22.816], [3.309, 4.996, 21.286], [8.557, 7.662, 22.388], [5.06, 2.412, 22.39], [3.311, 1.115, 22.76], [1.342, 1.002, 18.667], [1.554, 1.157, 20.811], [9.238, 9.2, 16.451], [10.468, 2.474, 19.007], [6.808, 10.25, 21.293], [8.592, 6.006, 18.438], [8.495, 0.871, 17.689], [6.632, 10.023, 19.149], [8.559, 2.412, 22.395], [4.744, 9.046, 14.468], [8.033, 1.822, 15.069], [6.813, 1.117, 22.768], [1.032, 5.838, 17.054], [4.766, 9.398, 17.361], [1.853, 6.834, 18.792], [4.952, 4.61, 18.006], [2.937, 0.252, 15.483], [1.145, 5.364, 14.324], [9.469, 0.656, 15.85], [0.228, 3.636, 13.661], [1.14, 8.652, 14.751], [6.471, 4.454, 15.885], [1.962, 2.242, 13.494], [8.788, 6.409, 16.208], [3.502, 5.226, 13.174], [6.251, 2.538, 15.401]]}, "structure_after_r2SCAN": {"cell_angstrom": [10.5, 10.5, 28.0], "elements": "O O O O O O Si Si O Si Si O Si Si O O O Si O O O O O Si O Si O O O O O O Si O O Si Si Si O Si O O O O Si O O O Si O O Si Si Si O Si O O O Si O Si O O O Si O O O Si O O O Hf O Hf O O Hf O O O O O Hf Hf O O O O O O Hf O Hf O O O O Hf O O O O O O Hf Hf Hf Hf O O Hf O O O Hf Hf O O O Hf O O O Hf Hf Hf O Hf O O O Hf Hf O O Hf O O O O O Hf Bi O O Sn Bi O O O O O Sn", "tags": "01001011010111000000111110000110010111011001010100001110001000111111111121122112221212221211211211112221111212112222212221212222212112111211211111111111111", "positions_angstrom": [[6.141, 8.973, 7.476], [0.021, 2.81, 15.337], [9.391, 1.949, 9.236], [10.166, 5.298, 6.43], [0.797, 7.672, 9.966], [6.963, 2.756, 8.588], [8.366, 3.201, 9.343], [0.376, 9.565, 13.191], [1.742, 6.793, 5.658], [5.182, 8.925, 10.38], [8.683, 5.002, 7.036], [8.624, 0.318, 11.265], [5.021, 2.08, 12.387], [2.399, 1.082, 12.109], [5.403, 3.307, 6.631], [3.148, 7.397, 7.835], [1.824, 9.548, 8.159], [3.17, 6.574, 6.43], [3.683, 3.306, 8.608], [4.172, 9.455, 9.225], [6.088, 10.196, 10.681], [4.887, 2.67, 13.878], [9.526, 6.072, 11.234], [3.235, 3.081, 10.18], [5.936, 7.652, 9.711], [0.199, 6.823, 6.18], [8.494, 9.266, 6.752], [4.538, 7.1, 5.702], [6.724, 8.22, 5.181], [3.981, 0.806, 12.321], [1.659, 6.548, 11.913], [7.877, 6.436, 6.815], [0.592, 8.653, 8.746], [2.909, 4.155, 15.516], [10.077, 9.801, 9.229], [9.026, 0.405, 9.692], [0.255, 7.155, 11.382], [5.665, 8.507, 13.25], [7.638, 0.006, 8.99], [8.208, 5.136, 11.5], [2.819, 6.813, 14.949], [3.407, 5.007, 6.682], [8.854, 4.558, 8.609], [10.18, 8.397, 12.254], [5.357, 8.448, 6.119], [8.187, 4.911, 13.124], [4.016, 9.436, 6.461], [2.332, 1.768, 10.601], [8.147, 7.855, 5.97], [7.968, 3.675, 6.351], [6.979, 1.038, 6.643], [7.304, 10.127, 7.464], [2.89, 5.54, 11.6], [5.555, 6.108, 9.951], [6.569, 1.653, 12.187], [4.506, 4.257, 7.597], [0.11, 7.644, 7.582], [5.345, 5.358, 8.511], [6.803, 5.573, 10.848], [3.329, 9.028, 7.909], [9.567, 7.525, 5.202], [6.842, 2.643, 6.978], [8.411, 3.629, 10.905], [9.953, 0.28, 13.728], [6.372, 7.08, 13.58], [7.1, 0.168, 11.842], [4.15, 6.061, 10.739], [1.512, 10.24, 12.205], [4.576, 3.049, 11.133], [2.522, 5.334, 14.43], [6.91, 9.582, 13.029], [2.294, 4.316, 10.693], [10.023, 3.577, 22.431], [3.061, 8.776, 15.507], [0.714, 0.648, 16.378], [10.021, 10.267, 20.906], [4.772, 9.149, 20.619], [6.804, 4.82, 18.784], [4.964, 7.961, 18.465], [4.771, 6.427, 20.419], [4.772, 3.897, 20.609], [6.52, 3.578, 22.429], [8.686, 4.042, 17.102], [8.271, 9.152, 20.613], [4.787, 0.703, 18.065], [6.521, 5.016, 20.9], [10.024, 6.383, 22.371], [10.019, 1.134, 22.383], [10.086, 10.207, 18.865], [1.27, 9.147, 20.614], [7.103, 7.719, 18.197], [2.64, 5.189, 18.649], [1.271, 7.675, 22.003], [4.749, 6.562, 17.135], [2.326, 1.9, 15.437], [8.272, 3.902, 20.617], [4.26, 1.699, 16.316], [1.533, 8.365, 16.945], [6.192, 2.284, 17.739], [7.228, 5.738, 14.65], [4.779, 1.176, 20.422], [8.271, 6.43, 20.417], [3.018, 8.823, 22.433], [4.752, 8.443, 11.881], [2.953, 0.39, 18.772], [1.899, 2.677, 17.367], [8.083, 2.718, 18.483], [1.271, 2.428, 22.008], [8.383, 9.412, 18.079], [4.771, 7.676, 22.006], [3.073, 7.893, 19.005], [10.103, 5.247, 18.835], [10.024, 5.014, 20.9], [3.022, 6.381, 22.375], [1.276, 6.424, 20.417], [10.02, 8.825, 22.43], [3.021, 10.262, 20.905], [-0.142, 7.74, 15.994], [6.521, 6.384, 22.374], [6.522, 8.826, 22.432], [8.272, 1.182, 20.422], [0.288, 4.001, 17.223], [1.273, 3.895, 20.613], [9.72, 7.706, 18.048], [3.023, 3.575, 22.43], [3.022, 5.013, 20.9], [8.271, 7.68, 22.002], [4.773, 2.43, 22.004], [3.024, 1.133, 22.374], [1.049, 1.058, 18.331], [1.268, 1.175, 20.425], [8.988, 9.318, 16.118], [10.154, 2.562, 18.608], [6.522, 10.268, 20.907], [8.304, 6.052, 18.082], [8.374, 0.974, 17.393], [6.393, 10.107, 18.785], [8.272, 2.429, 22.008], [4.761, 8.869, 14.487], [7.703, 1.715, 14.816], [6.526, 1.135, 22.382], [0.692, 5.915, 16.661], [4.436, 9.406, 17.112], [1.477, 6.902, 18.429], [4.322, 4.563, 17.416], [2.703, 0.102, 14.854], [0.932, 5.072, 14.014], [9.339, 0.82, 15.573], [-0.006, 3.382, 13.304], [0.888, 8.653, 14.448], [6.133, 4.427, 15.62], [1.886, 2.183, 13.267], [8.518, 6.507, 15.921], [3.388, 5.061, 13.054], [6.019, 2.424, 15.508]]}, "run_times": ["melt and quench of 2 cells with the learned potential PET-MAD, 64 runs (155 atoms): 1,879 to 5,284 s each on 4 vCPUs (AMD EPYC, Intel Xeon).", "r²SCAN relaxation, 128 runs (155 atoms): 81 to 1,087 s each on 16 vCPUs (AMD EPYC, Intel Xeon).", "HSE06 single point, 4 runs (155 atoms): 502 to 830 s each on 16 vCPUs (AMD EPYC, Intel Xeon)."]}